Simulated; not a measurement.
{"formula": "Rb3NaMnCl6", "space_group": "R-3m", "property": "orbital make-up of the electronic states", "method": {"name": "r²SCAN+U+rVV10 (U = 1.7 eV on Mn), with Löwdin's projections of the states", "program": "our DFT code", "known_error": "In our tests on eleven compounds of Cr to Ni, VASP's U, which acts on other orbitals than our DFT code's, gave the d states 1 to 9 points more of the valence edge, in one made the lowest empty state another band's, and moved the d states' centre up by up to 0.4 eV and the anion's p down by up to 0.6 in the five where those were compared, while another choice of orbitals often changes a share by 10 to 60% of itself."}, "notes": ["Our DFT code projects the states on free atoms' orbitals, made orthogonal by Löwdin's method, and our own script averages over energy, so counts and shares are approximate.", "A shell's centre is the mean energy of the middle 80% of its filled states, over all its element's atoms, and its marks are the means around their 10% and 90% points. Its count includes its share of the bonds, so a formally empty shell has one too.", "Energies are from the valence-band top, and states are counted down to −12 eV, or −17 for Rb 4p and Cl 3p. A shell may have gaps between its marks, so its centre is a mean and needn't be a level. Weight in a distant band can pull a mark far out, and the centre too.", "The U lowers the filled states of the shell that it acts on and raises the empty ones, so these figures depend on its size.", "The shares of the highest filled and the lowest empty state are means over any states that are degenerate with them. Those within 0.3 eV can differ, since a flatter band nearby can outweigh that state.", "These states are calculated without spin–orbit coupling, which would split Rb 4p.", "The remaining notes are on the crystal's structure and ground state.", "In our tests on five chlorides and bromides, the gap in r²SCAN with a U was up to 1.5 eV too narrow.", "r²SCAN+U+rVV10 can choose the wrong magnetic order, or give one to a crystal that really has none."], "caution": "Some of these results are doubtful; see the notes after them.", "structure": {"cell": {"a": 13.213, "c": 6.75}, "sites": [["Rb", "9d", 0.5, 0, 0.5], ["Na", "3b", 0, 0, 0.5], ["Mn", "3a", 0, 0, 0], ["Cl", "18h", 0.0899, 0.9101, 0.2277]], "relaxed_in": "r²SCAN+U+rVV10 (U = 1.7 eV on Mn)", "starting_structure": "a calculated one, made by putting other elements into a structure from the Materials Project or the Crystallography Open Database and relaxing it with the learned potential PET-OMat"}, "values": {"filled_shells": {"Rb 4p": {"electrons_per_atom": 6.0, "centre_eV": -9.7, "lower_mark_eV": -9.8, "upper_mark_eV": -9.6}, "Mn 3d": {"electrons_per_atom": 5.2, "centre_eV": -2.72, "lower_mark_eV": -3.7, "upper_mark_eV": -0.6}, "Cl 3p": {"electrons_per_atom": 5.7, "centre_eV": -1.94, "lower_mark_eV": -3.2, "upper_mark_eV": -1.2}}, "shares_within_0.3_eV_of_the_valence_band_top_percent": {"Cl 3p": 65, "Mn 3d": 33, "the rest": 2}, "shares_within_0.3_eV_of_the_conduction_band_bottom_percent": {"Cl 3p": 2, "Mn 3d": 1, "the rest": 97}, "shares_of_the_highest_filled_state_percent": {"Cl 3p": 68, "Mn 3d": 31, "the rest": 1}, "shares_of_the_lowest_empty_state_percent": {"Cl 3p": 1, "the rest": 99}}, "ground_state": {"method": "r²SCAN+U+rVV10", "program": "our DFT code", "energy_above_hull_meV_per_atom": 61, "magnetic_order": "antiferromagnetic", "kind_of_order_is_decided_in_this_method": false}, "notes_on_the_results": {"notes": ["The highest energy at which Rb 4p holds most of the states is −9.52 eV, and the next band begins 5.60 eV above that.", "The rest of the states lies in shells that aren't named, such as most elements' outer s, or in no orbital, as between the atoms. At the conduction-band bottom it is so large that the named shells are a poor description. Most metals' empty p shells aren't projected on, so their neighbours' counts and shares take in part of that weight.", "The remaining notes are on the crystal's structure and ground state.", "The magnetic order is undecided, since the lowest states are too close to rank with confidence.", "The gap depends on the order: in r²SCAN+U+rVV10 and on the same k-points, another state, with a net moment of 5.0 μB per formula unit, has a gap that is 0.17 eV narrower."]}, "run_times": {"this_property": ["Our DFT code, r²SCAN+U+rVV10 single point with density of states (22 atoms, 48 k-points, 320-point k-mesh for the density of states, spin-polarised): 4.0 min on 16 vCPUs (Intel Xeon)."]}}